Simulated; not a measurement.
{"formula": "Ag7AlF12", "space_group": "P-1", "property": "orbital make-up of the electronic states", "method": {"name": "r²SCAN, with Löwdin's projections of the states", "program": "our DFT code", "known_error": "In our tests on 61 crystals, our DFT code and VASP agreed within 0.05 eV on a centre and 1 point on a share nine times in ten, but another choice of orbitals often changes a share by 10 to 60% of itself, and typically moves a centre by 0.1 eV, or by 0.3 for an early metal's d and 0.7 for a metal's p."}, "notes": ["Our DFT code projects the states on free atoms' orbitals, made orthogonal by Löwdin's method, and our own script averages over energy, so counts and shares are approximate.", "A shell's centre is the mean energy of the middle 80% of its filled states, over all its element's atoms, and its marks are the means around their 10% and 90% points. Its count includes its share of the bonds, so a formally empty shell has one too.", "What a shell has below the lowest energy that is counted, as in the 2s bands of N, O and F, is left out, so its count can be short.", "Energies are from the valence-band top, and states are counted down to −12 eV. A shell may have gaps between its marks, so its centre is a mean and needn't be a level. Weight in a distant band can pull a mark far out, and the centre too.", "The shares of the highest filled and the lowest empty state are means over any states that are degenerate with them. Those within 0.3 eV can differ, since a flatter band nearby can outweigh that state.", "The rest of the states lies in shells that aren't named, such as most elements' outer s, or in no orbital, as between the atoms. Most metals' empty p shells aren't projected on, so their neighbours' counts and shares take in part of that weight.", "The remaining notes are on the crystal's structure and ground state.", "r²SCAN can choose the wrong magnetic order, or give one to a crystal that really has none."], "caution": "The crystal's structure or ground state is in some doubt; see the notes after the results.", "structure": {"cell": {"a": 5.931, "b": 6.914, "c": 8.075, "alpha": 105.81, "beta": 100.43, "gamma": 114.91}, "sites": [["Ag", "1a", 0, 0, 0], ["Ag", "2i", 0.2128, 0.4939, 0.8612], ["Ag", "2i", 0.2727, 0.4972, 0.3953], ["Ag", "2i", 0.4909, 0.9732, 0.7507], ["Al", "1b", 0, 0, 0.5], ["F", "2i", 0.028, 0.7476, 0.5017], ["F", "2i", 0.1639, 0.1422, 0.7472], ["F", "2i", 0.196, 0.6566, 0.1779], ["F", "2i", 0.1985, 0.8097, 0.8923], ["F", "2i", 0.3179, 0.1313, 0.4716], ["F", "2i", 0.4012, 0.3308, 0.1473]], "relaxed_in": "r²SCAN", "starting_structure": "a calculated one from the Alexandria database"}, "values": {"filled_shells": {"Ag 4d": {"electrons_per_atom": 9.7, "centre_eV": -1.56, "lower_mark_eV": -4.2, "upper_mark_eV": -0.5}, "Al 3p": {"electrons_per_atom": 0.5, "centre_eV": -5.33, "lower_mark_eV": -5.9, "upper_mark_eV": -2.9}, "F 2p": {"electrons_per_atom": 5.7, "centre_eV": -4.05, "lower_mark_eV": -5.6, "upper_mark_eV": -1.6}}, "shares_within_0.3_eV_of_the_valence_band_top_percent": {"Ag 4d": 71, "F 2p": 27, "the rest": 2}, "shares_within_0.3_eV_of_the_conduction_band_bottom_percent": {"Ag 4d": 62, "F 2p": 36, "the rest": 3}, "shares_of_the_highest_filled_state_percent": {"Ag 4d": 67, "F 2p": 32, "the rest": 2}, "shares_of_the_lowest_empty_state_percent": {"Ag 4d": 63, "F 2p": 34, "the rest": 3}}, "ground_state": {"method": "r²SCAN", "program": "our DFT code", "energy_above_hull_meV_per_atom": 18, "magnetic_order": "antiferromagnetic"}, "notes_on_the_results": {"notes": ["The remaining notes are on the crystal's structure and ground state.", "The crystal's relaxation began in space group R-3 with 20 atoms in the primitive cell, and didn't keep that symmetry.", "Without a U, the gap in r²SCAN of a compound with moments on an open d shell can be several times too narrow."]}, "run_times": {"this_property": ["Our DFT code, r²SCAN single point with density of states (40 atoms, 60 k-points, 432-point k-mesh for the density of states, spin-polarised): 4.7 min on 16 vCPUs (AMD EPYC)."]}}